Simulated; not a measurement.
{"formula": "Sr2Ni4GeSi", "space_group": "P-3m1", "property": "electric field gradients and quadrupole couplings", "method": {"name": "r²SCAN", "program": "our DFT code", "known_error": "In our tests on 74 crystals, 83 quadrupole couplings of various elements lay typically 10% from the measured ones, and within 25% four times in five, though small ones can be far off."}, "notes": ["The gradients are for atoms at rest. Vzz is the tensor's principal value of largest size. A coupling is the size of eQVzz/h, for the isotope's tabulated quadrupole moment Q (Stone, IAEA, INDC(NDS)-0833, 2021). A site's number counts its element's sites in the structure's order."], "caution": "Some of these results are doubtful; see the notes after them.", "structure": {"cell": {"a": 4.052, "c": 10.496}, "sites": [["Sr", "2d", "1/3", "2/3", 0.2515], ["Ni", "2d", "1/3", "2/3", 0.532], ["Ni", "2d", "1/3", "2/3", 0.9667], ["Ge", "1a", 0, 0, 0], ["Si", "1b", 0, 0, 0.5]], "relaxed_in": "r²SCAN", "starting_structure": "a calculated one from the Open Quantum Materials Database"}, "values": {"sites": {"Sr": {"Vzz_1e21_V_per_m2": -9.89, "asymmetry": 0.0, "isotope": "87Sr", "quadrupole_coupling_size_MHz": 73.0, "highest_NQR_line_MHz": 12.2}, "Ni1": {"Vzz_1e21_V_per_m2": 4.44, "asymmetry": 0.0, "isotope": "61Ni", "quadrupole_coupling_size_MHz": 17.4, "highest_NQR_line_MHz": 8.7}, "Ni2": {"Vzz_1e21_V_per_m2": 3.83, "asymmetry": 0.0, "isotope": "61Ni", "quadrupole_coupling_size_MHz": 15.0, "highest_NQR_line_MHz": 7.5}, "Ge": {"Vzz_1e21_V_per_m2": 13.8, "asymmetry": 0.0, "Vzz_axis": "along c", "isotope": "73Ge", "quadrupole_coupling_size_MHz": 65.4, "highest_NQR_line_MHz": 10.9}, "Si": {"Vzz_1e21_V_per_m2": 5.29, "asymmetry": 0.0}}}, "ground_state": {"method": "r²SCAN", "program": "our DFT code", "energy_above_hull_meV_per_atom": 11, "magnetic_order": "none"}, "notes_on_the_results": {"notes": ["By Löwdin's projections, Ge's p orbital along the axis of Vzz holds 1.07 electrons, and the two across it 1.15 each on average. These counts move charge from anions to cations, so they compare only between sites with like neighbours, and to about 0.03 electron. In our tests an imbalance of under 0.2 electron followed the gradient poorly.", "The gradient at Ni1 and Ni2 is less sure than the known error says. In our repeats of gradients over 0.3 × 10²¹ V/m² that passed our other checks, our DFT code's and VASP's sizes differed by over a quarter at 17 of 48 sites of Ni and 12 of 44 of Ir, against 4% of all others.", "At Sr, Ni1, Ni2 and Si, a coarser mesh of k-points may change the gradient by up to a quarter, or by 0.04 × 10²¹ V/m² where it is small."]}, "run_times": {"this_property": ["Our DFT code, r²SCAN single point with electric field gradients, 2 runs (8 atoms): 9 s (1,458 k-points) and 19 s (3,087 k-points) on 16 vCPUs (AMD EPYC).", "Our DFT code, r²SCAN single point (8 atoms, 576 k-points): 26 s on 4 vCPUs (AMD EPYC).", "Together these used 9.2 vCPU-minutes."]}}